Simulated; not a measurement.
{"formula": "K3Na2LiTeO6", "space_group": "Cc", "property": "elastic stiffness", "method": {"name": "r²SCAN, from the stresses under strains of about 1% with the atoms relaxed, at 0 K", "program": "dft", "known_error": "In our tests of r²SCAN on semiconductors and insulators without moments, the bulk modulus was typically 6% from the measured one (167 crystals), and the shear modulus 4%, mostly too high (57)."}, "notes": ["The constants are the independent ones, in Voigt's notation, with x along a and y in the plane of a and b.", "The first three moduli are a polycrystal's, as Hill's means of Reuss's and Voigt's bounds, and they give the sound speeds and the Debye temperature. The hydrostatic bulk modulus is a single crystal's, in the limit of zero pressure. The minimum conductivity is Cahill's estimate of what vibrations alone would carry in the same solid fully disordered, at high temperature, and isn't the crystal's.", "An elastically stable crystal can still have unstable vibrations.", "The values leave out spin–orbit coupling.", "The remaining notes are on the crystal's structure and ground state.", "The gap in r²SCAN is typically 20 to 30% too narrow, by our tests."], "values": {"bulk_modulus_GPa": 60.6, "shear_modulus_GPa": 32.8, "young_modulus_GPa": 83.3, "poisson_ratio": 0.27, "elastically_stable": true, "elastic_constants_GPa": {"C11": 110, "C12": 26.3, "C13": 47.9, "C22": 122, "C23": 30.3, "C33": 105, "C44": 18.4, "C55": 53.4, "C66": 26.9, "C15": 6.2, "C25": -0.1, "C35": 1.6, "C46": -1.1}, "density_g_per_cm3": 3.52, "hydrostatic_bulk_modulus_GPa": 60.6, "bulk_modulus_bounds_GPa": [60.6, 60.7], "shear_modulus_bounds_GPa": [30.3, 35.3], "universal_anisotropy_index": 0.82, "bulk_over_shear_modulus": 1.85, "young_moduli_along_x_y_z_GPa": [86.7, 111, 81.4], "linear_compressibilities_along_x_y_z_per_TPa": [5.39, 5.7, 5.41], "longitudinal_sound_speed_km_per_s": 5.44, "transverse_sound_speed_km_per_s": 3.05, "mean_sound_speed_km_per_s": 3.39, "debye_temperature_K": 417, "minimum_lattice_thermal_conductivity_W_per_m_K": 1.1}, "structure": {"cell": {"a": 9.238, "b": 11.909, "c": 6.761, "beta": 93.7}, "sites": [["K", "4a", 0, 0.0167, 0], ["K", "4a", 0.1476, 0.4598, 0.5343], ["K", "4a", 0.3294, 0.0485, 0.3464], ["Na", "4a", 0.0476, 0.2709, 0.8826], ["Na", "4a", 0.2443, 0.2854, 0.1854], ["Li", "4a", 0.1368, 0.2196, 0.5323], ["Te", "4a", 0.3892, 0.2426, 0.781], ["O", "4a", 0.0025, 0.3799, 0.1805], ["O", "4a", 0.0637, 0.1627, 0.2823], ["O", "4a", 0.2136, 0.1473, 0.7699], ["O", "4a", 0.2771, 0.3673, 0.878], ["O", "4a", 0.3323, 0.2874, 0.507], ["O", "4a", 0.4469, 0.1996, 0.0552]], "relaxed_in": "r²SCAN", "starting_structure": "a measured one from the Crystallography Open Database"}, "ground_state": {"method": "r²SCAN", "program": "dft", "energy_above_hull_meV_per_atom": 0, "magnetic_order": "none"}, "run_times": {"this_property": ["r²SCAN relaxation in a fixed cell for the elastic constants, 9 runs (26 atoms, 60 k-points): from 16 s (1 step) to 43 s (5 steps) on 16 vCPUs (AMD EPYC), summing to 4.7 min."]}}